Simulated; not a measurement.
{"material": "P6₃/mmc Zr(0001) on P6₃/mmc Cr₂AlC(0001)", "family": "joints between two conductors", "design": {"substrate": "Cr2AlC", "film": "Zr", "fit": 1}, "method": "One abrupt interface between two stoichiometric slabs in vacuum, at 0 K, with the film strained to the substrate. Indices are on the axes of each space group's standard setting. Each crystal was relaxed beforehand in r²SCAN+rVV10 in VASP. The learned potential PET-MAD ranked its faces and endings, and with D3 chose the arrangement, and but for magnetic metals and some other magnets set the film's thinning and inner displacements and each slab's far face, which DFT holds as they are. r²SCAN+rVV10 in our DFT code (PAW, 480 eV, dipole correction) relaxed up to 6 Å on each side of the interface, and the same atoms of each slab alone, for up to three pairs of endings. The values are those of the pair with the highest work of separation less the cost of its two cuts, which is the potential's less what the bare slabs gain in DFT.", "check_against_measurements": {"summary": "The works were compared with published values for 30 pairs. The 6 pairs of solid elements, whose values rest on estimated surface energies, were 0.27 J/m² off (root mean square), but the 24 of a metal on a carbide, nitride or boride, mostly measured as liquid drops and then raised by 28% (the median by which the solid metals' calculated surface energies exceed their liquids' measured surface tensions), were 1.3 J/m² too high on average, and their differences hardly beat predicting none (1.15 against 1.26 J/m²). The work functions of 41 faces, nearly all of elements, were 0.31 eV off, and 0.11 eV too low on average. Works between other compounds, and the distance, are unchecked. About a fifth of the library was added after this comparison: most of its magnets, ordered alloys and semimetals, every crystal of over 24 atoms, and those with Pr, Nd or a noble gas.", "properties": {"work of separation": {"bar": "missed, with an error in a change of 1.18 J/m², against a bar of 0.45 and 1.44 for predicting no change", "least_change_taken_as_resolved": "1.45 J/m²"}, "contact potential": {"bar": "missed, with an error in a change of 0.41 eV, against a bar of 0.30 and 0.82 for predicting no change", "least_change_taken_as_resolved": "0.45 eV"}}}, "warnings": ["Cr₂AlC is taken to have no magnetic order, and so has no spin here, whether or not r²SCAN would give it a moment.", "Nothing tests how far the two crystals would react in time, or whether this interface could be grown. Other faces, endings or oxygen contents can give very different values."], "substrate": {"formula": "Cr2AlC", "space_group": "P6_3/mmc", "lattice_lengths_A": [2.824, 2.824, 12.603], "face": "(0001)", "cells_in_the_ending": 1, "outer_planes_before_relaxing": "Cr, C at 1.1 Å, Cr at 2.1 Å", "on_the_relaxed_bare_face": "each element's outermost atom lies at a depth of 0.0 Å for Cr, 1.0 Å for C and 4.2 Å for Al", "bare_work_function_eV": 4.72}, "film": {"formula": "Zr", "space_group": "P6_3/mmc", "lattice_lengths_A": [3.236, 3.236, 5.14], "face": "(0001)", "cells_in_the_ending": 1, "outer_planes_before_relaxing": "Zr, Zr at 2.6 Å", "note": "The lattice lengths are the unstrained crystal's, and the bare levels the strained film's.", "bare_work_function_eV": 4.38}, "fit": "3 cells of Zr(0001) on 4 of Cr₂AlC(0001), with [01-10] along [11-20], in 27.6 Å² and 47 atoms; the film is strained by +0.8% and +0.8% in the plane and −0.4% along its normal", "values": {"work_of_separation_J_per_m2": 4.62, "shortest_distance_across_A": 2.59, "contact_potential_eV": -0.34}, "standard_errors": {}, "definitions": {"work_of_separation_J_per_m2": "The energy to part the interface into two relaxed slabs, with the film still strained.", "shortest_distance_across_A": "The shortest distance between an atom of the substrate and one of the film.", "contact_potential_eV": "The film's work function less the substrate's, on the bare faces that join."}, "search": ["the learned potential PET-MAD, with D3's dispersion, relaxed 32 placings of 2 pairs of endings, and has a work of separation of 4.67 J/m² for this one", "Cr₂AlC ends, before relaxing and in one cell of its face, in Cr, C at 1.1 Å, Cr at 2.1 Å", "Zr ends, before relaxing and in one cell of its face, in Zr, Zr at 2.6 Å"], "other_endings": ["in the same DFT with Cr₂AlC ending in Al, Cr at 2.1 Å, which ranks 0.92 J/m² behind: contact potential −0.11 eV and work of separation 3.67 J/m², with a bare work function of 4.49 eV for Cr₂AlC and Zr–Al nearest across (its joined cell's furthest atom, of Zr, moved 0.17 Å)"], "bonding": "shortest distance across 2.59 Å (Zr–Cr, the film's atom first); contacts within 1.17 times their covalent radii and 0.7 Å of both atoms' shortest: Zr–Cr 21.7 per nm² at 2.59–3.00 Å", "structure": {"cell_A": [[5.648, 0.0, 0.0], [-2.824, 4.892, 0.0], [0.0, 0.0, 38.4]], "symbols": "Al Cr C Cr Al Cr C Cr Al Cr C Cr Al Cr C Cr Al Cr C Cr Al Cr C Cr Al Cr C Cr Al Cr C Cr Zr Zr Zr Zr Zr Zr Zr Zr Zr Zr Zr Zr Zr Zr Zr", "substrate_atoms": 32, "positions_from_the_learned_potential_A": [[-0.0, 1.64, 7.6], [1.41, 0.82, 9.78], [-0.0, 0.0, 10.83], [0.0, 1.63, 11.92], [1.41, 0.82, 14.01], [-0.01, 1.62, 16.13], [2.82, 4.89, 17.23], [1.45, 0.76, 18.28], [-1.42, 4.08, 7.6], [-0.0, 3.26, 9.78], [-1.41, 2.45, 10.83], [-1.41, 4.08, 11.92], [-0.0, 3.26, 14.02], [-1.41, 4.08, 16.13], [-1.43, 2.48, 17.21], [0.0, 3.26, 18.31], [2.82, 1.64, 7.6], [4.24, 0.82, 9.78], [2.82, 0.0, 10.83], [2.83, 1.63, 11.92], [4.23, 0.81, 14.02], [2.83, 1.63, 16.13], [0.04, 4.89, 17.21], [4.26, 0.86, 18.28], [1.41, 4.08, 7.6], [2.82, 3.26, 9.78], [1.41, 2.45, 10.83], [1.41, 4.08, 11.92], [2.83, 3.26, 14.02], [1.42, 4.07, 16.13], [1.39, 2.41, 17.21], [2.77, 3.25, 18.28], [0.96, 1.65, 30.8], [1.91, 0.02, 28.38], [0.97, 1.65, 25.78], [1.9, 0.02, 23.24], [0.91, 1.69, 20.67], [-1.86, 3.28, 30.8], [-0.92, 1.65, 28.38], [-1.86, 3.28, 25.78], [-0.93, 1.65, 23.23], [-1.82, 3.29, 20.67], [3.78, 0.02, 30.8], [1.91, 3.28, 28.38], [3.79, 0.02, 25.78], [1.9, 3.28, 23.24], [0.92, 4.86, 20.68]], "relaxed_positions_A": [[-0.0, 1.64, 7.6], [1.41, 0.82, 9.78], [-0.0, 0.0, 10.83], [0.0, 1.63, 11.92], [1.41, 0.82, 14.0], [-0.0, 1.63, 16.09], [2.82, 4.89, 17.18], [1.45, 0.78, 18.21], [-1.42, 4.08, 7.6], [-0.0, 3.26, 9.78], [-1.41, 2.45, 10.83], [-1.41, 4.08, 11.92], [0.0, 3.26, 14.0], [-1.41, 4.08, 16.08], [-1.42, 2.48, 17.15], [0.0, 3.27, 18.22], [2.82, 1.64, 7.6], [4.24, 0.82, 9.78], [2.82, 0.0, 10.83], [2.83, 1.63, 11.92], [4.24, 0.81, 14.0], [2.83, 1.63, 16.08], [0.03, 4.89, 17.15], [4.25, 0.87, 18.21], [1.41, 4.08, 7.6], [2.82, 3.26, 9.78], [1.41, 2.45, 10.83], [1.41, 4.08, 11.92], [2.83, 3.26, 14.0], [1.42, 4.08, 16.08], [1.39, 2.42, 17.15], [2.77, 3.25, 18.21], [0.94, 1.63, 30.68], [1.89, 0.0, 28.27], [0.95, 1.63, 25.67], [1.9, 0.01, 23.11], [0.92, 1.67, 20.58], [-1.88, 3.26, 30.68], [-0.94, 1.63, 28.27], [-1.88, 3.27, 25.67], [-0.94, 1.64, 23.11], [-1.83, 3.28, 20.58], [3.77, 0.0, 30.68], [1.89, 3.26, 28.27], [3.77, 0.0, 25.67], [1.89, 3.27, 23.11], [0.94, 4.86, 20.58]], "largest_force_eV_per_A": 0.019}, "run_times": ["structure search with the learned potential PET-MAD and D3 (47 atoms): 82 s on 16 vCPUs (AMD EPYC).", "r²SCAN+rVV10 relaxation of a slab in our DFT code, 4 runs (32 to 47 atoms): 52 to 123 s each on 16 vCPUs (Intel Xeon).", "r²SCAN+rVV10 single point of a slab in our DFT code, 4 runs (32 to 47 atoms): 54 to 161 s each on 16 vCPUs (Intel Xeon).", "r²SCAN+rVV10 relaxation of a slab in our DFT code (15 atoms): 53 s on 16 vCPUs (Intel Xeon).", "r²SCAN+rVV10 single point of a slab in our DFT code (15 atoms): 76 s on 16 vCPUs (Intel Xeon)."]}